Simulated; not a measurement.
{"formula": "Y2S3", "space_group": "Pnma", "property": "point defect", "of": {"defect": "interstitial S"}, "method": {"name": "DD-RSH-CAM supercell at one k-point, with the atoms held where r²SCAN left them after a search in PBEsol, and corrected for its size", "program": "VASP 6.6.1, with our DFT code for the band gap and the permittivities, and pydefect 0.10.1 for the correction"}, "notes": ["Charges from +2 to −2 were calculated, in a supercell of 60 atoms whose images lie 10.5 Å apart. There, at one mean-value k-point, away from Γ, VASP relaxed 19 defect structures with PBEsol, and then, with r²SCAN, the best at each charge that the defect held. A relaxation stops, often at its first step in the second functional, once it is predicted to gain under 4 meV more in the first or 8 meV in the second, and that gain is counted. One that runs out of steps may have up to 50 meV left. The size correction (after Kumagai and Oba) uses a static permittivity of 16.5 to 18.2 by axis.", "Only its likeliest places were calculated, so a lower one may have been missed. Only the nearest neighbours are listed, so longer bonds may be left out.", "The remaining notes are on the crystal's structure and ground state.", "A real form can lie above another if it is made at high pressure or temperature. DFT can also misrank two forms, as r²SCAN puts rutile above anatase, and hcp Co above bcc."], "caution": "The crystal's structure or ground state is in some doubt; see the notes after the results.", "structure": {"cell": {"a": 10.638, "b": 3.872, "c": 10.512}, "sites": [["Y", "4c", 0.0099, 0.25, 0.1869], ["Y", "4c", 0.1916, 0.25, 0.5046], ["S", "4c", 0.1188, 0.25, 0.9445], ["S", "4c", 0.273, 0.25, 0.1949], ["S", "4c", 0.4535, 0.25, 0.8729]], "relaxed_in": "r²SCAN", "starting_structure": "a calculated one from the Materials Project"}, "values": {"host_band_gap_eV": 1.66, "stable_charges": [2, 0], "transition_levels": [{"charges": "+2/0", "above_valence_band_eV": 0.95, "below_conduction_band_eV": 0.71}]}, "ground_state": {"method": "r²SCAN", "program": "our DFT code", "energy_above_hull_meV_per_atom": 17, "magnetic_order": "none"}, "notes_on_the_results": {"notes": ["VASP then ran DD-RSH-CAM on three of the defect's structures and on the perfect cell, with the atoms held. Those are the states that were stable in r²SCAN or might become so, and the hybrid hasn't tested any other charge. The valence-band top is the perfect cell's highest level, moved by r²SCAN's step from its k-point to the true top, and the gap of 1.7 eV is DD-RSH-CAM's by our DFT code. DD-RSH-CAM's share of exact exchange falls from 100% at short range to 14% at long range, which is the inverse of the crystal's electronic permittivity, and is half way between at 0.4 Å.", "As the Fermi level rises through the gap, the defect's charge goes from +2 to 0. (+2/0) lies 0.95 eV above the valence-band top and 0.71 eV below the conduction-band bottom. It takes more than one electron at once (negative U), and there the charge +1 lies 0.18 eV higher. No negative state was found to be stable in the gap.", "Counting from the valence-band top, the study from r²SCAN's energies, in HSE06's gap of 1.5 eV, has (+2/0) at 0.75 eV. That puts (+2/0) 0.70 eV below HSE06's conduction-band bottom.", "At a charge of 0, it has 2 S at 2.18 to 2.55 Å and 1 Y at 2.55 Å. At a charge of +2, it has 2 S at 2.09 Å.", "The remaining notes are on the crystal's structure and ground state.", "The crystal lies 17 meV per atom above another structure of this formula, one built by analogy with a form of Tm₂S₃, in space group Ia-3.", "Another structure of this formula, a measured one (COD 4030479) in space group P2_1/m, lies 7 meV per atom below the crystal.", "At its size, the gap in r²SCAN is typically 20 to 40% too narrow, by our tests, and can be under half the real one."], "on_the_method": {"known_error": "This sort of defect wasn't checked systematically, but donors' levels deeper than 0.1 eV were 0.4 eV from measured ones on average, and anion vacancies' 0.2 eV."}}, "run_times": {"this_property": ["Our DFT code, r²SCAN DFPT permittivity and Born charges with their ground state (20 atoms, 72 k-points, further k-points of its own for the field's response): 79 s on 16 vCPUs (AMD EPYC).", "Our DFT code, RPA@r²SCAN dielectric matrix at one q-point with its ground state (20 atoms, 2 k-points, 1,806 empty bands, 150 eV screening cutoff): 2.4 min on 16 vCPUs (Intel Xeon).", "Our DFT code, DD-RSH-CAM single point (20 atoms, 32 k-points): 86 s on 32 vCPUs (Intel Xeon).", "Our DFT code, r²SCAN single point (20 atoms, 24 k-points): 11 s on 4 vCPUs (Intel Xeon).", "Our DFT code, HSE06 single point (20 atoms, 32 k-points): 57 s on 32 vCPUs (Intel Xeon).", "Our DFT code, r²SCAN single point with band energies (20 atoms, 48 k-points, bands at 4 k-points): 18 s on 4 vCPUs (Intel Xeon).", "Our DFT code, r²SCAN DFPT Γ-point phonons, permittivity and Born charges with their ground state (20 atoms, 72 k-points, further k-points of its own for the field's response): 2.7 min on 16 vCPUs (AMD EPYC).", "pydefect, finite-size charge corrections, 19 runs: 2 to 4 s each on 4 vCPUs, summing to 49 s.", "Its runs, timed or not, include those on the perfect crystal, and the semilocal search for the defect's structures."]}}